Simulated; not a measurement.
{"formula": "Rb3Nd2BiSe6", "space_group": "C2/m", "property": "relaxed structure and formation energy", "method": {"name": "r²SCAN+rVV10", "program": "our DFT code"}, "notes": ["A learned potential took the relaxation's first steps, and DFT finished it. No distortion of lower symmetry was looked for, except any that an order of spins or orbitals brings, so the crystal may be unstable against one.", "The hull is built from a list of measured and predicted phases of these elements, in the same method. Most of those were relaxed by a learned potential and then loosely by DFT, which in a few left the potential's cell as it was.", "A label such as Rb1 counts that element's sites, in the structure's order.", "The formation energy is relative to bcc Rb, double hcp Nd, rhombohedral Bi and trigonal Se.", "Our list of phases has no other structure of this formula, so none was compared.", "Nd is calculated as trivalent, with its 4f electrons held in the core, so their moment and levels are left out. Its PAW file is pslibrary's, regenerated with an added f projector that was set by agreement with VASP.", "Holding 4f in the core leaves false steps in formation energy from one lanthanide to the next. The energy above the hull mostly cancels these steps. A frozen 4f shell overstates the lanthanides' contraction. In our r²SCAN tests against measured cells, insulators' volumes were typically 2% too large with Pr or Nd and 1 to 2% too small with Dy to Tm, against 0.5% too large with Y, La or Lu.", "Without spin–orbit coupling, the gap in r²SCAN+rVV10 of a compound of Pb, Bi or Po can be far wider than the real one, as it is in PbTe and Bi₂Te₃."], "structure": {"cell": {"a": 7.49, "b": 12.973, "c": 8.293, "beta": 107.52}, "sites": [["Rb", "2a", 0, 0, 0], ["Rb", "4g", 0, 0.3339, 0], ["Nd", "4h", 0, 0.1667, 0.5], ["Bi", "2d", 0, 0.5, 0.5], ["Se", "4i", 0.2352, 0, 0.7039], ["Se", "8j", 0.2344, 0.3336, 0.7041]], "relaxed_in": "r²SCAN+rVV10", "before_relaxation": {"source": "a calculated one from the Alexandria database", "space_group": "C2/m", "cell": {"a": 7.576, "b": 13.122, "c": 8.409, "beta": 107.47}, "sites": [["Rb", "2a", 0, 0, 0], ["Rb", "4g", 0, 0.3342, 0], ["Nd", "4h", 0, 0.1667, 0.5], ["Bi", "2d", 0, 0.5, 0.5], ["Se", "4i", 0.2338, 0, 0.7013], ["Se", "8j", 0.2338, 0.3333, 0.7014]]}}, "values": {"formation_energy_eV_per_atom": -1.654, "energy_above_hull_meV_per_atom": 0, "band_gap_eV": 2.66, "gap_is_direct": false, "least_direct_gap_eV": 2.93, "density_g_per_cm3": 5.31, "volume_Å3_per_atom": 32.02, "magnetic_order_without_4f_moments": "none", "dimensions_of_bonding": 3, "is_polar": false, "nearest_neighbours_Å": {"Bi–Se": 2.97, "Nd–Se": 2.97, "Rb–Se": 3.42}, "neighbours": {"Rb1": "6 Se (4 at 3.42 and 2 at 3.43 Å) [RbSe₆ octahedron, angles 78 to 102°]", "Rb2": "6 Se (4 at 3.42 and 2 at 3.43 Å) [RbSe₆ octahedron, angles 78 to 102°]", "Nd": "6 Se at 2.97 Å [NdSe₆ octahedron, angles 87 to 93°]", "Bi": "6 Se at 2.97 Å [BiSe₆ octahedron, angles 87 to 93°]", "Se1": "1 Bi at 2.97 Å, 2 Nd at 2.97 Å and 3 Rb (2 at 3.42 and 1 at 3.43 Å)", "Se2": "1 Bi at 2.97 Å, 2 Nd at 2.97 Å and 3 Rb (2 at 3.42 and 1 at 3.43 Å)"}, "lowest_mixture_of_other_formulas": [{"formula": "RbNdSe2", "space_group": "R-3m", "share_of_atoms": 0.667, "formation_energy_eV_per_atom": -2.024, "structure_is_from": "the Materials Project"}, {"formula": "RbBiSe2", "space_group": "R-3m", "share_of_atoms": 0.333, "formation_energy_eV_per_atom": -0.917, "structure_is_by_analogy": true}], "energy_above_that_mixture_meV_per_atom": 0}, "notes_on_the_results": {"notes": ["Through its 6 Se, Nd shares edges with 3 Nd and 3 Bi. Through its 6 Se, Bi shares edges with 6 Nd. That count leaves out Rb.", "No moments survive from a start with parallel spins.", "The band gap is indirect, from a point near k = (0.13, 0.29, −0.15) to the zone-boundary point k = (0, 1, 0). The least direct gap lies at a point near k = (0.37, 0.35, −0.44). Here k is in the reciprocal axes of the conventional cell.", "A further run with spin–orbit coupling gave no result, since in it the electrons did not reach self-consistency."], "on_the_method": {"known_error": "On compounds with a large volume per atom in our tests, it missed measured formation enthalpies by 0.06 eV per atom and volumes by 1.7% on average. Its competing phases and elements may have used any of our builds. Put on one zero, their energies agreed within 0.13 meV per atom in nine of ten, but about one magnetic run in fifty ended in another state."}}, "run_times": {"relaxation_and_ground_state": ["The learned potential PET-OMat, first guess at the structure, which DFT may not use (12 atoms): 14 s on 4 vCPUs (AMD EPYC).", "Our DFT code, r²SCAN+rVV10 single point (12 atoms, 3×3×3 k-mesh, spin-polarised): 26 s on 4 vCPUs (Intel Xeon).", "Our DFT code, r²SCAN+rVV10 single point (12 atoms, 100 k-points): 10 s on 16 vCPUs (Intel Xeon).", "Our DFT code, r²SCAN+rVV10 relaxation (12 atoms, 3×3×3 k-mesh, 5 steps): 12 s on 16 vCPUs (Intel Xeon).", "Our DFT code, r²SCAN+rVV10 single point with band energies, 2 runs (12 atoms, 3×3×3 k-mesh): 15 s (bands at 67 k-points) and 18 s (bands at 78 k-points) on 16 vCPUs (Intel Xeon).", "Our DFT code, r²SCAN+rVV10 single point with band energies (12 atoms, 3×3×3 k-mesh, bands at 17 k-points): 30 s on 4 vCPUs (Intel Xeon)."]}}